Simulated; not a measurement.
{"material": "amorphous SiO₂/largely crystalline HfO₂ with an oxide layer of 75% Nb and 25% Ge", "family": "dipole layers between amorphous silica and largely crystalline hafnia", "design": {"dopant": "Ge", "codopant": "Nb", "share": 75}, "added_cations_1e14_per_cm2": {"Ge": 1.81, "Nb": 5.44}, "method": "Learned potentials made this structure. NEP89 quenched the two films, and PET-MAD relaxed them, and then, with every mass set to 25 u, melted the middle of the stack at 5000 K, held it at 3200 K for 4.5 ps, cooled it to 1400 K in 9 ps and then to 100 K, and relaxed it. r²SCAN at 500 eV (PAW, Γ point, dipole correction) then relaxed it for up to 12 steps, towards 0.12 eV/Å. Atoms tagged 0 stayed where the potentials put them, and those tagged 2 moved as one body. The undoped stacks' and crystalline oxides' values were calculated beforehand in the DFT code, with the same PAW files. A threshold shift is the vacuum step of a blank, which is the same stack with a layer of HfO₂, less this stack's.", "check_against_measurements": "This method missed its check: for six elements, differences between mean shifts were 0.32 V off, where 0.25 was allowed and predicting no change gives 0.44. That supports a large change's direction, and not its size. The other quantities are unchecked. No measured shift was compared for Ge. No measured shift was compared for Nb.", "limits": "There is no silicon channel, gate metal or fixed charge, and the layer was put at the interface by hand. The potentials have no explicit long-range electrostatics. PET-MAD's energies favour large dipoles more than r²SCAN's do, so it probably exaggerates differences between layers. The slab's free faces can set its gap. The melt's height is fixed by an assumed volume for each oxide, which the added thickness mostly repeats.", "note": "This is one small glass. Its step scatters from glass to glass by 0.6 to 1.2 V, depending on the layer, so only the mean of many is a prediction. A state's shares are as the DFT code divides it among the atoms, and another division would give other shares.", "zero_of_the_shifts": "The blank only adds HfO₂ to HfO₂, which should shift nothing, yet its vacuum step lies 0.26 ± 0.05 V from that of the stack with no layer, for an unknown cause. So the zero of these shifts is unsure by about that much, and those from the blank were mostly more negative than the measured ones. This layer's mean shift is negative from the blank and positive from the stack with no layer, so the calculation doesn't show which way it moves a threshold.", "threshold_shift_of_all_cells_V": {"mean": -0.16, "standard_error": 0.061, "cells": 126, "mean_from_the_stack_with_no_layer": 0.1}, "r2SCAN": {"vacuum_step_hafnia_less_silica_eV": -0.884, "slab_gap_eV": 3.101, "highest_filled_state_shares": {"O": 0.94, "Si": 0.0, "Hf": 0.05, "Nb": 0.01, "Ge": 0.0}, "lowest_empty_state_shares": {"O": 0.31, "Si": 0.0, "Hf": 0.03, "Nb": 0.65, "Ge": 0.01}, "threshold_shift_V": -0.76, "largest_force_left_eV_per_angstrom": 0.12, "dopants": {"Ge": {"effective_coordination_number": 3.96, "oxygen_bond_angstrom": 1.766, "share_of_its_oxygens_on_Si": 0.12, "share_of_its_oxygens_on_Hf": 0.75}, "Nb": {"effective_coordination_number": 4.55, "oxygen_bond_angstrom": 1.917, "share_of_its_oxygens_on_Si": 0.2, "share_of_its_oxygens_on_Hf": 0.64}}, "Si_O_Si_bridges": 44, "oxygens_on_one_Si": 8, "O_O_bonds": 0}, "structure_from_the_learned_potentials": {"cell_angstrom": [10.5, 10.5, 30.0], "elements": "O O O O O O Si Si Si O O O Si O Si Si Si Si O O O O O Si O O O Si O O Si O O O Si O O O Si O O Si O O O O O Si Si O Si O O O O O Si O O Si O Si O Si Si Si O O Si O O O O Hf Hf O Hf Hf O O Hf O O O Hf O O O O O O O Hf O Hf O O O O O Hf Hf O O O Hf Hf Hf O Hf O Hf O O O Hf O Hf O O O O O Hf O O O O O Hf O O Hf O Hf O O O Hf O O Hf Hf O O O Nb O O O O O O Ge Nb O O Nb O O O O O Nb O Ge Nb O Nb O O", "tags": "110011000000110100011000011101011011011011000001000010111000010101010111122221121222212121222121212221222112111121121212212111122212111111112212111111111111111111111111111", "positions_angstrom": [[8.005, 0.073, 15.034], [0.76, 3.664, 11.119], [2.245, 6.961, 6.12], [9.739, 0.756, 5.333], [1.16, 1.098, 11.382], [7.288, 10.069, 10.093], [4.377, 3.445, 6.901], [8.325, 4.834, 6.682], [2.793, 5.748, 7.048], [3.972, 4.904, 6.269], [1.731, 2.239, 8.972], [9.006, 8.667, 5.661], [5.075, 9.292, 15.9], [2.973, 7.146, 13.528], [6.05, 4.673, 8.909], [8.028, 0.174, 11.42], [5.438, 9.182, 6.738], [8.047, 7.608, 6.458], [8.058, 1.578, 7.104], [3.252, 2.55, 10.948], [3.363, 7.501, 10.899], [2.16, 9.079, 7.871], [0.265, 2.458, 6.91], [9.608, 6.411, 8.693], [4.755, 3.789, 8.462], [2.465, 5.198, 10.237], [1.147, 6.396, 12.016], [0.59, 10.093, 11.412], [3.973, 8.956, 6.062], [7.795, 4.021, 12.518], [6.451, 1.424, 6.982], [7.14, 3.983, 9.912], [9.234, 1.494, 17.097], [10.213, 9.863, 7.54], [7.221, 3.125, 11.28], [8.121, 1.786, 11.182], [1.187, 9.284, 5.463], [5.271, 5.813, 9.845], [4.452, 1.683, 11.567], [9.506, 5.06, 7.794], [10.03, 5.775, 10.148], [0.94, 5.264, 10.844], [5.422, 9.258, 8.381], [1.712, 4.614, 7.52], [3.032, 2.526, 6.788], [6.487, 8.022, 6.331], [5.645, 2.652, 6.27], [3.676, 6.244, 9.89], [9.346, 2.083, 6.244], [3.34, 6.514, 8.361], [2.411, 8.58, 6.335], [6.914, 4.845, 7.528], [0.082, 5.582, 14.425], [8.411, 7.38, 8.067], [0.614, 9.502, 9.942], [9.516, 10.142, 11.781], [1.69, 2.412, 10.593], [0.404, 7.352, 8.464], [8.251, 6.157, 5.745], [1.647, 2.975, 7.542], [6.047, 0.08, 6.178], [2.292, 7.608, 12.14], [5.942, 1.275, 8.515], [7.408, 9.42, 14.028], [10.173, 9.781, 5.919], [5.836, 10.44, 9.443], [8.738, 3.546, 5.76], [4.815, 0.359, 10.671], [0.667, 8.96, 8.484], [5.707, 2.705, 11.648], [7.87, 5.879, 14.922], [8.532, 8.312, 13.794], [5.333, 4.183, 20.965], [2.015, 4.374, 23.134], [9.012, 4.368, 23.14], [0.263, 0.233, 22.843], [0.268, 6.958, 24.236], [7.028, 5.327, 20.266], [5.496, 0.371, 16.224], [7.266, 5.484, 22.856], [1.401, 6.634, 18.069], [7.266, 0.234, 22.85], [5.517, 5.814, 24.667], [0.247, 2.955, 22.652], [3.764, 1.705, 24.235], [3.892, 2.712, 16.002], [2.013, 0.565, 24.653], [2.718, 0.559, 17.465], [5.512, 3.002, 24.62], [2.294, 4.629, 21.088], [2.023, 8.258, 24.599], [3.782, 8.207, 22.647], [0.259, 1.706, 24.235], [10.403, 2.615, 19.465], [3.773, 6.96, 24.235], [8.281, 3.254, 15.593], [9.019, 8.255, 24.613], [6.026, 8.847, 14.654], [2.019, 5.818, 24.659], [2.006, 3.005, 24.602], [5.518, 9.62, 23.131], [10.467, 6.601, 20.831], [9.015, 0.56, 24.66], [3.768, 0.234, 22.841], [5.523, 8.256, 24.61], [7.229, 0.36, 20.582], [4.471, 1.569, 17.627], [5.518, 4.369, 23.143], [7.538, 4.554, 18.574], [5.855, 8.44, 19.229], [3.81, 8.22, 19.499], [9.435, 7.204, 15.159], [5.51, 0.56, 24.658], [5.548, 6.685, 20.431], [4.249, 0.602, 19.419], [7.262, 1.706, 24.242], [7.478, 7.087, 19.025], [9.014, 9.619, 23.133], [3.916, 3.098, 18.914], [9.021, 5.812, 24.664], [3.772, 2.956, 22.654], [7.16, 9.928, 18.881], [3.77, 5.482, 22.851], [2.663, 9.803, 19.202], [1.856, 8.571, 17.575], [5.796, 9.456, 21.027], [2.191, 2.084, 20.558], [9.006, 3.003, 24.618], [7.26, 2.953, 22.657], [2.016, 9.624, 23.127], [8.896, 5.29, 21.07], [0.264, 5.481, 22.85], [3.548, 6.324, 20.56], [0.923, 7.929, 15.035], [0.352, 0.991, 20.752], [7.853, 2.2, 20.116], [9.149, 10.346, 21.064], [3.524, 9.28, 15.344], [8.526, 2.891, 18.525], [0.874, 0.108, 15.715], [0.262, 8.205, 22.65], [7.27, 6.96, 24.242], [1.759, 3.72, 19.296], [7.272, 8.204, 22.652], [10.029, 7.845, 19.331], [2.726, 4.22, 13.935], [4.211, 2.429, 20.724], [6.255, 2.369, 14.572], [6.628, 2.117, 17.613], [5.619, 1.523, 21.287], [5.252, 8.48, 17.26], [1.548, 9.063, 12.25], [7.08, 10.244, 12.656], [1.877, 9.154, 15.868], [7.335, 1.561, 15.924], [1.376, 2.898, 17.345], [8.561, 8.378, 16.606], [7.274, 4.29, 14.324], [5.405, 4.659, 14.238], [1.8, 10.029, 21.011], [1.772, 7.247, 20.397], [0.627, 0.169, 18.871], [4.033, 1.557, 13.15], [4.234, 3.11, 14.297], [2.955, 5.518, 18.797], [8.874, 7.494, 18.045], [0.662, 1.209, 17.265], [0.403, 5.28, 19.303], [1.871, 5.877, 14.526], [10.02, 6.407, 17.124], [2.201, 5.926, 16.319]]}, "structure_after_r2SCAN": {"cell_angstrom": [10.5, 10.5, 30.0], "elements": "O O O O O O Si Si Si O O O Si O Si Si Si Si O O O O O Si O O O Si O O Si O O O Si O O O Si O O Si O O O O O Si Si O Si O O O O O Si O O Si O Si O Si Si Si O O Si O O O O Hf Hf O Hf Hf O O Hf O O O Hf O O O O O O O Hf O Hf O O O O O Hf Hf O O O Hf Hf Hf O Hf O Hf O O O Hf O Hf O O O O O Hf O O O O O Hf O O Hf O Hf O O O Hf O O Hf Hf O O O Nb O O O O O O Ge Nb O O Nb O O O O O Nb O Ge Nb O Nb O O", "tags": "110011000000110100011000011101011011011011000001000010111000010101010111122221121222212121222121212221222112111121121212212111122212111111112212111111111111111111111111111", "positions_angstrom": [[8.006, 0.017, 15.106], [0.732, 3.643, 11.1], [2.245, 6.961, 6.12], [9.739, 0.756, 5.333], [1.14, 1.069, 11.368], [7.251, 10.044, 10.132], [4.377, 3.445, 6.901], [8.325, 4.834, 6.682], [2.793, 5.748, 7.048], [3.972, 4.904, 6.269], [1.731, 2.239, 8.972], [9.006, 8.667, 5.661], [5.099, 9.204, 16.009], [2.925, 7.099, 13.558], [6.05, 4.673, 8.909], [7.995, 0.132, 11.469], [5.438, 9.182, 6.738], [8.047, 7.608, 6.458], [8.058, 1.578, 7.104], [3.22, 2.545, 10.989], [3.341, 7.457, 10.933], [2.16, 9.079, 7.871], [0.265, 2.458, 6.91], [9.608, 6.411, 8.693], [4.755, 3.789, 8.462], [2.443, 5.175, 10.217], [1.11, 6.37, 11.998], [0.57, 10.064, 11.419], [3.973, 8.956, 6.062], [7.787, 3.996, 12.543], [6.451, 1.424, 6.982], [7.13, 3.966, 9.92], [9.25, 1.401, 17.222], [10.213, 9.863, 7.54], [7.198, 3.115, 11.303], [8.06, 1.746, 11.229], [1.187, 9.284, 5.463], [5.26, 5.805, 9.844], [4.433, 1.69, 11.598], [9.506, 5.06, 7.794], [10.011, 5.765, 10.139], [0.919, 5.243, 10.832], [5.422, 9.258, 8.381], [1.712, 4.614, 7.52], [3.032, 2.526, 6.788], [6.487, 8.022, 6.331], [5.645, 2.652, 6.27], [3.658, 6.226, 9.896], [9.346, 2.083, 6.244], [3.34, 6.514, 8.361], [2.411, 8.58, 6.335], [6.914, 4.845, 7.528], [0.13, 5.531, 14.497], [8.411, 7.38, 8.067], [0.596, 9.487, 9.942], [9.497, 10.113, 11.787], [1.671, 2.393, 10.596], [0.404, 7.352, 8.464], [8.251, 6.157, 5.745], [1.647, 2.975, 7.542], [6.047, 0.08, 6.178], [2.252, 7.561, 12.166], [5.942, 1.275, 8.515], [7.422, 9.348, 14.115], [10.173, 9.781, 5.919], [5.821, 10.444, 9.453], [8.738, 3.546, 5.76], [4.795, 0.379, 10.674], [0.667, 8.96, 8.484], [5.675, 2.723, 11.657], [7.909, 5.77, 15.017], [8.563, 8.243, 13.934], [5.389, 3.934, 21.137], [2.045, 4.072, 23.3], [9.042, 4.066, 23.306], [0.293, -0.069, 23.008], [0.299, 6.656, 24.401], [7.034, 5.143, 20.464], [5.517, 0.281, 16.319], [7.296, 5.182, 23.021], [1.425, 6.468, 18.216], [7.296, -0.068, 23.015], [5.548, 5.512, 24.832], [0.278, 2.653, 22.817], [3.795, 1.403, 24.401], [3.924, 2.614, 16.112], [2.043, 0.263, 24.818], [2.75, 0.41, 17.613], [5.542, 2.7, 24.785], [2.302, 4.403, 21.254], [2.054, 7.956, 24.764], [3.812, 7.905, 22.813], [0.29, 1.404, 24.4], [10.448, 2.392, 19.632], [3.803, 6.658, 24.4], [8.335, 3.144, 15.6], [9.049, 7.953, 24.778], [6.047, 8.77, 14.754], [2.049, 5.516, 24.824], [2.037, 2.703, 24.767], [5.549, 9.318, 23.296], [10.492, 6.339, 20.984], [9.045, 0.258, 24.826], [3.798, -0.068, 23.006], [5.553, 7.954, 24.776], [7.252, 0.111, 20.768], [4.482, 1.449, 17.729], [5.548, 4.067, 23.309], [7.561, 4.362, 18.795], [5.855, 8.243, 19.354], [3.801, 8.036, 19.645], [9.462, 7.12, 15.293], [5.54, 0.258, 24.824], [5.533, 6.476, 20.549], [4.347, 0.425, 19.526], [7.292, 1.404, 24.408], [7.487, 6.895, 19.157], [9.044, 9.317, 23.299], [3.951, 2.921, 19.068], [9.052, 5.51, 24.83], [3.803, 2.654, 22.82], [7.184, 9.718, 19.054], [3.8, 5.18, 23.016], [2.712, 9.655, 19.35], [1.888, 8.421, 17.736], [5.824, 9.189, 21.186], [2.248, 1.848, 20.707], [9.036, 2.701, 24.784], [7.291, 2.651, 22.823], [2.047, 9.322, 23.293], [8.919, 5.056, 21.238], [0.295, 5.179, 23.015], [3.546, 6.12, 20.734], [0.946, 7.857, 15.19], [0.383, 0.746, 20.936], [7.863, 1.941, 20.257], [9.178, 10.114, 21.237], [3.541, 9.17, 15.466], [8.559, 2.711, 18.726], [0.889, -0.003, 15.903], [0.293, 7.903, 22.815], [7.301, 6.658, 24.407], [1.802, 3.524, 19.457], [7.302, 7.902, 22.818], [10.055, 7.611, 19.501], [2.761, 4.175, 14.068], [4.259, 2.175, 20.865], [6.26, 2.311, 14.666], [6.657, 2.01, 17.716], [5.624, 1.258, 21.503], [5.263, 8.394, 17.376], [1.514, 9.023, 12.257], [7.096, 10.146, 12.722], [1.91, 9.056, 16.051], [7.365, 1.501, 16.021], [1.406, 2.754, 17.504], [8.593, 8.253, 16.768], [7.294, 4.207, 14.373], [5.422, 4.587, 14.313], [1.84, 9.807, 21.168], [1.789, 7.023, 20.6], [0.669, -0.013, 19.03], [4.045, 1.536, 13.185], [4.259, 3.038, 14.402], [2.958, 5.331, 18.956], [8.892, 7.336, 18.199], [0.666, 1.081, 17.456], [0.428, 5.068, 19.424], [1.906, 5.831, 14.65], [10.045, 6.273, 17.251], [2.24, 5.85, 16.444]]}, "run_times": ["melt and quench of 2 cells with the learned potential PET-MAD, 64 runs (171 atoms): 3,231 to 6,951 s each on 4 vCPUs (AMD EPYC).", "r²SCAN relaxation, 127 runs (171 atoms): 97 to 907 s each on 16 vCPUs (AMD EPYC, Intel Xeon).", "HSE06 single point, 4 runs (171 atoms): 388 to 1,281 s each on 16 vCPUs (AMD EPYC, Intel Xeon)."]}